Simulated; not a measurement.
{"formula": "TlSr2Al2F11", "space_group": "I4/mmm", "property": "refractive index and optical absorption", "method": {"name": "r²SCAN by independent particles, moved to HSE06's gap, without excitons, local fields, phonons or spin–orbit coupling", "program": "dft", "known_error": "In our tests on 54 crystals with direct gaps over 1.2 eV, it missed the refractive index measured below the gap by 3% on average, while Abbe numbers were about a quarter too high, and absorption near the edge was often only half the measured."}, "notes": ["If p, d or f levels of Tl form a band edge, spin–orbit coupling mixes them, which can shrink the spread between polarisations.", "The onsets share the error of HSE06's gap. In our tests on ten halides of Tl or Pb, HSE06 without spin–orbit coupling missed the measured gap by 0.3 eV on average, either way.", "In our tests on five halides of Tl or Pb, HSE06's gap with the coupling was 0.4 to 1.0 eV narrower than the measured one.", "Coordinates of k are in the reciprocal axes of the conventional cell.", "The remaining notes are on the crystal's structure and ground state.", "Without spin–orbit coupling, the gap in r²SCAN of a halide of Tl or Pb is typically about 10% too narrow.", "With spin–orbit coupling a gap in r²SCAN is usually too narrow, so it needn't be nearer the real one than the gap without."], "caution": "Some of these results are doubtful; see the notes after them.", "values": {"refractive_index_at_long_wavelengths": 1.5, "electronic_permittivity": 2.25, "refractive_index_at_589_nm": 1.51, "birefringence_at_long_wavelengths": 0.002, "birefringence_at_589_nm": 0.003, "abbe_number": 66, "onset_of_direct_absorption_at_1_per_μm_eV": 7.22, "onset_above_band_gap_eV": 0.06, "onset_of_direct_absorption_at_10_per_μm_eV": 7.22, "direct_absorption_at_589_nm_per_μm": 0, "efficiency_of_an_ideal_solar_cell_0.5_μm_thick_by_direct_absorption_percent": 0.0}, "structure": {"cell": {"a": 5.658, "c": 14.346}, "sites": [["Tl", "2a", 0, 0, 0], ["Sr", "4d", 0, 0.5, 0.25], ["Al", "4e", 0, 0, 0.3754], ["F", "2b", 0, 0, 0.5], ["F", "4e", 0, 0, 0.2484], ["F", "16m", 0.2242, 0.2242, 0.3672]], "relaxed_in": "r²SCAN", "starting_structure": "a calculated one, made by putting other elements into a structure from the Materials Project or the Crystallography Open Database and relaxing it with the learned potential PET-OMat"}, "ground_state": {"method": "r²SCAN", "program": "dft", "energy_above_hull_meV_per_atom": 9, "magnetic_order": "none"}, "notes_on_the_results": {"notes": ["Every transition is moved up by 0.81 eV, which makes the least direct gap 7.22 eV, as in HSE06. The band gap in HSE06 is 7.16 eV, and without phonons nothing is absorbed between the two.", "The transition across r²SCAN's least direct gap, at the zone-boundary point k = (0.5, 0, 0.5), is allowed: its Kane energy 2|p|²/m is 2.11 eV, as a mean over polarisations (3.2 across c and 0.01 along c).", "Some polarisation reaches 1 per μm at 7.22 eV, and at 8.01 eV all of them do, a spread of 0.79 eV. By axis, it is first reached at 7.22 eV across c and 8.01 eV along c.", "Up to 14 eV, the mean ε₂, smoothed by 0.1 eV, has peaks of 1.6 at 7.5 eV, 2.6 at 8.9 eV, 0.91 at 10.4 eV and 1.9 at 12.7 eV.", "Spin–orbit coupling, which is left out, narrows the least direct gap by 0.32 eV, and may move the onsets by as much."]}, "run_times": {"this_property": ["HSE06 single point with band energies (16 atoms, 32 k-points, bands at 3 k-points): 8 s on 16 vCPUs (AMD EPYC).", "r²SCAN single point with independent-particle optics (16 atoms, 75 k-points, 121 bands, k·p interpolation between the k-points): 49 s on 4 vCPUs (Intel Xeon).", "r²SCAN single point with independent-particle optics (16 atoms, 75 k-points, 1 k-point for the optics, 44 empty bands): 18 s on 4 vCPUs (Intel Xeon).", "Together these used 6.6 vCPU-minutes."]}}